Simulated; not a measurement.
{"material": "amorphous Si₇₂Ba₁₉Mg₉ oxynitride with 59% N", "nominal_atomic_percent": {"Ba": 8.16, "Mg": 3.87, "N": 33.66, "O": 23.39, "Si": 30.93}, "how_its_cells_were_made": "The learned potential PET-MAD-S 1.6 cooled 6 melts of about 101 atoms (starting temperature 3400 to 4200 K) at 76 to 93 K/ps, with its pressure corrected to DFT's, to 45% of their starting temperature, and then to 300 K in a few ps. VASP, in r²SCAN+rVV10 without spin, then relaxed each glass's atoms and volume at 0 K. Springs kept the hot anions from pairing. So fast a quench leaves more disorder than a real glass has, and the composition may really crystallise or unmix.", "cell": "Number 2 of 6. One cell's values scatter about the glass's.", "atoms_in_the_cell": {"Ba": 9, "Mg": 4, "N": 34, "O": 24, "Si": 31}, "structure": {"method": "A learned potential's quench, last relaxed in r²SCAN+rVV10 by our DFT code.", "cubic_cell_side_angstrom": 11.365, "positions_angstrom": {"Ba": [[4.83, 0.77, 0.64], [1.6, 9.87, 10.06], [7.19, 3.48, 7.38], [10.16, 8.21, 3.9], [10.41, 4.33, 4.23], [9.03, 0.15, 9.71], [2.7, 5.75, 4.0], [5.47, 10.79, 4.69], [1.22, 2.57, 11.29]], "Mg": [[10.5, 0.89, 3.75], [8.17, 6.06, 1.7], [0.77, 4.8, 8.38], [3.47, 5.36, 7.31]], "N": [[6.17, 8.53, 6.29], [2.65, 9.94, 3.7], [6.86, 6.93, 9.78], [2.67, 10.4, 1.22], [4.12, 4.08, 11.19], [8.64, 5.97, 3.59], [9.42, 8.62, 9.86], [4.65, 8.28, 8.69], [9.74, 9.1, 1.3], [9.03, 0.5, 1.48], [4.92, 5.22, 8.73], [6.59, 10.48, 2.16], [11.09, 4.37, 10.1], [8.58, 8.16, 7.58], [9.78, 2.42, 8.39], [0.18, 8.59, 7.58], [4.52, 5.68, 1.79], [5.56, 2.95, 2.0], [3.62, 9.63, 6.35], [5.63, 9.64, 11.12], [0.11, 7.2, 11.27], [7.66, 10.95, 6.61], [7.08, 5.71, 6.09], [5.83, 6.5, 4.01], [6.85, 5.01, 0.52], [9.13, 6.37, 11.27], [8.28, 4.39, 9.52], [11.22, 0.08, 8.04], [4.71, 8.54, 2.29], [0.07, 10.91, 2.63], [8.83, 10.83, 3.99], [10.0, 1.31, 5.75], [2.6, 3.72, 8.72], [2.08, 7.7, 2.03]], "O": [[7.02, 3.8, 4.23], [8.37, 3.11, 2.1], [10.83, 2.37, 2.26], [1.69, 7.97, 5.37], [2.95, 3.84, 6.07], [4.92, 2.38, 9.19], [10.02, 9.94, 6.02], [6.77, 7.61, 1.58], [3.27, 1.42, 7.37], [0.78, 2.63, 7.04], [10.54, 6.47, 8.79], [4.06, 6.83, 10.73], [9.63, 2.47, 11.14], [6.95, 9.52, 8.79], [4.88, 11.09, 8.86], [0.25, 5.86, 2.49], [1.97, 5.46, 0.56], [1.8, 6.32, 7.54], [7.09, 1.3, 3.43], [11.1, 11.12, 11.26], [11.18, 6.3, 5.84], [4.37, 6.88, 6.31], [2.88, 0.87, 10.03], [1.13, 10.51, 5.79]], "Si": [[10.12, 7.99, 8.33], [5.38, 9.65, 9.51], [6.95, 2.83, 2.9], [7.48, 9.36, 7.03], [7.3, 5.45, 4.41], [5.43, 7.0, 2.44], [9.65, 3.45, 9.71], [2.33, 9.52, 5.33], [10.6, 5.93, 10.4], [3.56, 5.65, 0.37], [0.84, 7.24, 6.61], [3.1, 8.97, 2.17], [3.92, 1.08, 8.84], [5.98, 6.89, 5.7], [7.88, 8.14, 9.19], [5.14, 6.74, 9.46], [10.36, 10.68, 1.27], [11.35, 10.22, 6.92], [9.9, 8.01, 0.08], [1.02, 6.65, 1.31], [2.41, 2.84, 7.24], [9.48, 2.16, 1.38], [1.66, 10.68, 2.52], [9.01, 11.23, 5.61], [7.89, 11.35, 2.72], [7.69, 5.54, 10.55], [4.53, 8.45, 6.98], [5.45, 4.3, 1.04], [4.15, 3.89, 9.48], [6.05, 9.16, 1.32], [10.77, 1.59, 7.3]]}}, "density": {"method": "The volume that VASP's r²SCAN+rVV10 gave after the learned potential's quench.", "known_error": "It was 4% from the measured density (root mean square) in 45 oxide glasses and dense films.", "g_per_cm3": 3.47}, "thermal_conductivity": {"method": "Calculated by the harmonic theory of Allen and Feldman, in r²SCAN+rVV10 without spin, by our plane-wave PAW DFT code. That relaxed the cell's atoms again at its volume, to 0.003 eV/Å, and found its force constants by perturbation theory, at 500 eV and Γ. They were interpolated to 4×4×4 wavevectors, with the long-ranged forces of the Born charges. A mode's diffusivity sums its couplings to the others by the heat flux, and we gave that sum's delta function a Gaussian's standard deviation of 1.5 meV, which is four spacings of the lower half of the modes. The modes have Bose–Einstein statistics, and the structure is frozen at every temperature. Anharmonicity, the long free paths of sound waves, any electrons' heat and a film's interfaces are left out.", "known_error": "It usually reads low, and it failed its check on films. For about 55 bulk oxide glasses at room temperature, it gave a median 0.8 of the measured value, and 0.65 to 1.1 for eight in ten. About a quarter of those were measured as diffusivities, which we multiplied by our own heat capacities. For 19 oxide and nitride films the median was 0.8 too, but that range was 0.5 to 1.6, and it predicted the changes between one laboratory's films no better than assuming none. In–Zn and In–Ga–Zn oxides read 0.45 to 0.75, and no oxide of Hf or Zr could be checked. Other temperatures are nearly unchecked, and the cold values can be much lower still, as Si₃N₄'s was at 100 K.", "at_300_k_w_per_m_k": 0.761, "along_x_y_and_z_at_300_k_w_per_m_k": [0.751, 0.776, 0.756], "by_temperature_w_per_m_k": {"100 K": 0.325, "150 K": 0.485, "200 K": 0.605, "250 K": 0.694, "300 K": 0.761, "400 K": 0.852, "500 K": 0.907, "600 K": 0.942}}, "dielectric_response": {"method": "Perturbation theory in r²SCAN+rVV10 by our DFT code, on a shifted 2×2×2 mesh, with the ions' part from the harmonic modes at Γ. One soft mode can dominate that part in a cell.", "known_error": "These weren't themselves checked against measurements. In 356 oxide cells both constants were a median 2% above those of a method in VASP, whose static constant erred by about 25% against measured oxides. That one was 1.6 to 1.8 times too high for five of nine films with much La or Zr, and only 0.4 to 0.6 of the four highest measured constants, those of Nb₂O₅, SrTa₂O₆, LaLuO₃ and a bismuth borate.", "electronic_dielectric_constant": 3.35, "static_dielectric_constant": 9.43, "mean_born_charges_e": {"Ba": 2.64, "Mg": 1.98, "N": -2.3, "O": -1.96, "Si": 3.02}}, "run_times": ["r²SCAN+rVV10 relaxation, perturbation theory with a field and Allen–Feldman sums in our DFT code (102 atoms): 489 s on 16 vCPUs (AMD EPYC)."]}